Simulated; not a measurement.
{"formula": "Y2Rh3Ir2B4", "space_group": "Fmmm", "property": "electric field gradients and quadrupole couplings", "method": {"name": "r²SCAN", "program": "our DFT code", "known_error": "These runs use's own PAW data, which differ from the ground state's."}, "notes": ["The gradients are for atoms at rest. Vzz is the tensor's principal value of largest size. A coupling is the size of eQVzz/h, for the isotope's tabulated quadrupole moment Q (Stone, IAEA, INDC(NDS)-0833, 2021). A site's number counts its element's sites in the structure's order.", "Spin–orbit coupling is left out, which can move the gradients at and beside Ir. In our tests it moved some heavy elements' by next to nothing, and Bi's in Bi₂Se₃ by over half."], "caution": "Some of these results are doubtful; see the notes after them.", "structure": {"cell": {"a": 5.47, "b": 9.665, "c": 11.304}, "sites": [["Y", "8i", 0, 0, 0.3586], ["Rh", "4a", 0, 0, 0], ["Rh", "8f", 0.25, 0.25, 0.25], ["Ir", "8e", 0.25, 0.25, 0], ["B", "16m", 0, 0.1575, 0.1321]], "relaxed_in": "r²SCAN", "starting_structure": "a calculated one from the Open Quantum Materials Database"}, "values": {"sites": {"Y": {"Vzz_1e21_V_per_m2": -6.76, "asymmetry": 0.85}, "Rh1": {"Vzz_1e21_V_per_m2": 4.2, "asymmetry": 0.57}, "Rh2": {"Vzz_1e21_V_per_m2": -3.33, "asymmetry": 0.75}, "Ir": {"Vzz_1e21_V_per_m2": -11.6, "asymmetry": 0.87, "Vzz_axis": "at 49° to its shortest bond (to B)", "isotope": "191Ir", "quadrupole_coupling_size_MHz": 229, "highest_NQR_line_MHz": 128}, "B": {"Vzz_1e21_V_per_m2": 0.64, "asymmetry": 0.68, "isotope": "11B", "quadrupole_coupling_size_MHz": 0.629, "highest_NQR_line_MHz": 0.338}}}, "ground_state": {"method": "r²SCAN", "program": "our DFT code", "energy_above_hull_meV_per_atom": 42, "magnetic_order": "none"}, "repeats": [{"of": "a calculation of field gradients", "report": ["Electric field gradients at Ir, by VASP in r²SCAN, for the crystal at rest. Vzz is the tensor's principal value of largest size, in 10²¹ V/m², and η its asymmetry. C_Q is the size of eQVzz/h, for ¹⁹¹Ir, which has spin 3/2 and Q = +816 mb. Every atom is held where it was in our DFT code's calculation of the field gradients.", "Ir: Vzz = +19.5 at 79° to its shortest bond (to B) and η = 0.84, so ¹⁹¹Ir has C_Q = 385 MHz and its NQR line at 214 MHz.", "Vzz at other sites: Y −6.45 (with η = 0.84, so of unsure sign), Rh1 +5.58, Rh2 +4.36 (with η = 0.85, so of unsure sign), B +0.73.", "Spin–orbit coupling is left out, which can move the gradients at and beside Ir.", "The number of sites follows from the structure, which the repeat holds, so it isn't checked.", "In our repeats of about 150 crystals, VASP's gradients of over 10²¹ V/m² at Os to Hg differed in size from those of our DFT code by a median 19%, and were the larger four times in five."]}], "notes_on_the_results": {"notes": ["By Löwdin's projections in our DFT code, Ir's d orbitals hold 7.86 electrons, and dxy + dx²−y² − (dxz + dyz)/2 − dz² is +0.12, with z along the axis of Vzz. These counts move charge from anions to cations, so they compare only between sites with like neighbours, and to about 0.03 electron. A positive imbalance makes Vzz more positive, but uneven p orbitals, which aren't counted, often outweigh it.", "The gradient at Ir is less sure than the known error says.", "At Y, Rh1, Rh2 and B, a coarser mesh of k-points may change the gradient by up to a quarter, or by 0.04 × 10²¹ V/m² where it is small.", "Where the asymmetry is near 1, Vzz's sign and axis say little."]}, "run_times": {"this_property": ["Our DFT code, r²SCAN single point with electric field gradients (11 atoms, 1,372 k-points): 44 s on 4 vCPUs (Intel Xeon).", "Our DFT code, r²SCAN single point with electric field gradients on a coarser k-mesh as a check (11 atoms, 9×9×9 k-mesh): 28 s on 4 vCPUs (Intel Xeon).", "Our DFT code, r²SCAN single point (11 atoms, 9×9×9 k-mesh): 6 s on 16 vCPUs (AMD EPYC).", "Together these used 6.4 vCPU-minutes."]}}